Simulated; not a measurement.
{"formula": "BiSc2NpO8", "space_group": "Cmmm", "property": "altermagnetism and spin splitting", "method": {"name": "r²SCAN", "program": "dft", "known_error": "Its classing of a given order agreed with a second analysis for all 137 antiferromagnets in our tests, so it is as sure as the calculated order and structure."}, "notes": ["In the calculated order, spins are opposed in half of the Np–Np pairs at 4.86 Å and in half at 6.78 Å. The real crystal's pattern can be another.", "The values leave out spin–orbit coupling.", "The remaining notes are on the crystal's structure and ground state.", "A partly filled 5f shell has several states in r²SCAN, and a calculation can end in one that is up to 0.1 eV per atom above the lowest, with another gap and another ranking of the magnetic orders.", "The moments on neptunium are the spins alone, without the orbital moment, which opposes the spin and is usually as large or larger. The real moments on neptunium, and their order, may be quite different, or they may vanish.", "r²SCAN puts the filled 5f levels of neptunium too high and the empty ones too low, so the real gap may be much wider than r²SCAN's, as it was by 1.5 to 2 eV in our tests of three dioxides.", "r²SCAN can choose the wrong magnetic order, or give one to a crystal that really has none."], "structure": {"cell": {"a": 6.953, "b": 6.78, "c": 6.783}, "sites": [["Bi", "2a", 0, 0, 0], ["Sc", "4l", 0, 0.5, 0.2494], ["Np", "2d", 0, 0, 0.5], ["O", "4i", 0, 0.3182, 0], ["O", "4j", 0, 0.3002, 0.5], ["O", "8o", 0.1972, 0, 0.2672]], "relaxed_in": "r²SCAN", "starting_structure": "a calculated one from the Alexandria database"}, "values": {"is_altermagnet": false, "largest_spin_moment_within_a_sphere_μB": 1.08}, "ground_state": {"method": "r²SCAN", "program": "dft", "energy_above_hull_meV_per_atom": 77, "magnetic_order": "antiferromagnetic"}, "notes_on_the_results": {"notes": ["It isn't an altermagnet, since a translation takes one spin's atoms to the other's, which makes the two spins' bands the same at every k-point. None of the orders that were searched is one."]}}